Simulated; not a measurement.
{"material": "amorphous La₅₃Ta₂₇Al₁₅Hf₅ oxide", "nominal_atomic_percent": {"Al": 5.37, "Hf": 1.79, "La": 18.96, "O": 64.22, "Ta": 9.66}, "how_its_cells_were_made": "The learned potential PET-MAD-S 1.6 cooled 6 melts of about 100 atoms (starting temperature 4200 to 4300 K) at 92 to 96 K/ps, with its pressure corrected to DFT's, to 45% of their starting temperature, and then to 300 K in a few ps. VASP, in r²SCAN+rVV10 without spin, then relaxed each glass's atoms and volume at 0 K. Springs kept the hot anions from pairing. So fast a quench leaves more disorder than a real glass has, and the composition may really crystallise or unmix.", "cell": "Number 6 of 6. One cell's values scatter about the glass's.", "atoms_in_the_cell": {"Al": 5, "Hf": 2, "La": 19, "O": 65, "Ta": 10}, "structure": {"method": "A learned potential's quench, last relaxed in r²SCAN+rVV10 by our DFT code.", "cubic_cell_side_angstrom": 11.382, "positions_angstrom": {"Al": [[1.87, 1.98, 7.78], [9.32, 3.66, 5.21], [1.85, 0.62, 2.75], [5.91, 8.25, 7.7], [10.56, 10.14, 2.15]], "Hf": [[4.33, 1.89, 1.51], [8.28, 5.14, 0.53]], "La": [[1.56, 0.65, 10.98], [9.81, 6.68, 3.28], [5.23, 10.57, 4.22], [7.92, 5.74, 7.06], [11.19, 0.63, 5.9], [8.61, 9.26, 6.52], [5.69, 6.98, 1.95], [3.28, 2.22, 4.98], [1.78, 8.38, 0.94], [0.56, 4.63, 6.53], [4.32, 5.02, 7.22], [2.08, 4.4, 11.1], [3.95, 10.97, 7.89], [8.36, 8.41, 10.64], [6.71, 2.07, 6.53], [11.16, 3.06, 2.3], [10.07, 2.65, 9.35], [1.38, 8.36, 6.16], [5.98, 3.18, 10.15]], "O": [[3.96, 4.97, 9.56], [2.62, 3.42, 7.12], [3.24, 9.05, 4.88], [9.29, 10.44, 0.9], [9.36, 1.93, 4.95], [5.95, 1.18, 8.75], [11.01, 8.42, 2.15], [0.74, 9.78, 10.69], [4.65, 7.41, 8.61], [5.86, 8.15, 11.04], [6.32, 1.7, 0.88], [6.3, 5.6, 10.92], [7.13, 11.09, 2.52], [0.95, 1.41, 4.01], [1.66, 9.61, 8.13], [5.79, 6.78, 6.4], [9.58, 4.09, 6.91], [0.21, 2.4, 7.39], [4.57, 3.2, 3.02], [8.09, 7.09, 1.3], [5.38, 5.77, 4.06], [0.2, 2.66, 11.24], [9.4, 6.09, 10.27], [1.39, 5.22, 2.0], [10.61, 4.39, 4.32], [2.09, 4.23, 4.56], [3.57, 0.52, 3.16], [4.19, 9.2, 1.52], [2.12, 1.96, 1.6], [10.82, 9.83, 6.84], [3.02, 6.51, 5.76], [4.06, 0.28, 0.28], [8.24, 3.66, 10.6], [4.04, 3.25, 0.17], [9.83, 4.84, 1.68], [6.92, 4.65, 2.12], [7.58, 7.75, 8.17], [8.4, 1.09, 10.46], [7.74, 4.35, 4.95], [5.16, 3.56, 5.53], [5.18, 9.1, 6.31], [6.41, 4.08, 7.96], [10.48, 8.23, 9.34], [6.88, 2.05, 3.97], [4.87, 0.71, 6.02], [2.74, 1.41, 9.16], [6.32, 9.96, 8.39], [8.46, 0.96, 7.74], [3.64, 9.6, 10.08], [0.87, 10.82, 1.91], [6.79, 10.61, 11.02], [11.29, 0.42, 9.13], [0.65, 6.81, 4.39], [3.59, 6.64, 0.32], [3.42, 7.03, 3.15], [8.98, 7.32, 5.43], [9.88, 10.83, 3.69], [7.54, 11.07, 5.25], [2.12, 0.69, 6.58], [5.82, 8.35, 3.8], [9.02, 10.14, 9.01], [0.34, 6.7, 7.63], [0.3, 4.57, 9.2], [9.02, 1.57, 2.05], [1.02, 6.68, 10.78]], "Ta": [[2.05, 5.83, 3.64], [7.91, 0.53, 0.86], [11.13, 6.39, 9.48], [4.8, 6.55, 10.29], [11.35, 9.94, 8.93], [4.57, 7.58, 5.03], [7.51, 11.38, 9.07], [4.88, 9.94, 11.35], [8.29, 0.67, 3.82], [6.12, 4.05, 3.79]]}}, "density": {"method": "The volume that VASP's r²SCAN+rVV10 gave after the learned potential's quench.", "known_error": "It was 4% from the measured density (root mean square) in 45 oxide glasses and dense films.", "g_per_cm3": 6.74}, "thermal_conductivity": {"method": "Calculated by the harmonic theory of Allen and Feldman, in r²SCAN+rVV10 without spin, by our plane-wave PAW DFT code. That relaxed the cell's atoms again at its volume, to 0.003 eV/Å, and found its force constants by perturbation theory, at 500 eV and Γ. They were interpolated to 4×4×4 wavevectors, with the long-ranged forces of the Born charges. A mode's diffusivity sums its couplings to the others by the heat flux, and we gave that sum's delta function a Gaussian's standard deviation of 0.97 meV, which is four spacings of the lower half of the modes. The modes have Bose–Einstein statistics, and the structure is frozen at every temperature. Anharmonicity, the long free paths of sound waves, any electrons' heat and a film's interfaces are left out.", "known_error": "It usually reads low, and it failed its check on films. For about 55 bulk oxide glasses at room temperature, it gave a median 0.8 of the measured value, and 0.65 to 1.1 for eight in ten. About a quarter of those were measured as diffusivities, which we multiplied by our own heat capacities. For 19 oxide and nitride films the median was 0.8 too, but that range was 0.5 to 1.6, and it predicted the changes between one laboratory's films no better than assuming none. In–Zn and In–Ga–Zn oxides read 0.45 to 0.75, and no oxide of Hf or Zr could be checked. Other temperatures are nearly unchecked, and the cold values can be much lower still, as Si₃N₄'s was at 100 K.", "at_300_k_w_per_m_k": 0.737, "along_x_y_and_z_at_300_k_w_per_m_k": [0.683, 0.802, 0.726], "by_temperature_w_per_m_k": {"100 K": 0.399, "150 K": 0.532, "200 K": 0.626, "250 K": 0.691, "300 K": 0.737, "400 K": 0.794, "500 K": 0.825, "600 K": 0.844}}, "dielectric_response": {"method": "Perturbation theory in r²SCAN+rVV10 by our DFT code, on a shifted 2×2×2 mesh, with the ions' part from the harmonic modes at Γ. One soft mode can dominate that part in a cell.", "known_error": "These weren't themselves checked against measurements. In 356 oxide cells both constants were a median 2% above those of a method in VASP, whose static constant erred by about 25% against measured oxides. That one was 1.6 to 1.8 times too high for five of nine films with much La or Zr, and only 0.4 to 0.6 of the four highest measured constants, those of Nb₂O₅, SrTa₂O₆, LaLuO₃ and a bismuth borate.", "electronic_dielectric_constant": 4.08, "static_dielectric_constant": 22.1, "mean_born_charges_e": {"Al": 2.74, "Hf": 5.16, "La": 4.2, "O": -2.45, "Ta": 5.51}}, "run_times": ["r²SCAN+rVV10 relaxation, perturbation theory with a field and Allen–Feldman sums in our DFT code (101 atoms): 664 s on 16 vCPUs (AMD EPYC)."]}